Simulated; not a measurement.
{"material": "amorphous La₅₀Hf₄₀Bi₁₀ oxide", "nominal_atomic_percent": {"Bi": 3.7, "Hf": 14.81, "La": 18.52, "O": 62.96}, "how_its_cells_were_made": "The learned potential PET-MAD-S 1.6 cooled 6 melts of about 99 atoms (starting temperature 4400 to 4500 K) at 97 to 99 K/ps, with its pressure corrected to DFT's, to 45% of their starting temperature, and then to 300 K in a few ps. VASP, in r²SCAN+rVV10 without spin, then relaxed each glass's atoms and volume at 0 K. Springs kept the hot anions from pairing. So fast a quench leaves more disorder than a real glass has, and the composition may really crystallise or unmix.", "cell": "Number 5 of 6. One cell's values scatter about the glass's.", "atoms_in_the_cell": {"Bi": 3, "Hf": 15, "La": 19, "O": 63}, "structure": {"method": "A learned potential's quench, last relaxed in r²SCAN+rVV10 by our DFT code.", "cubic_cell_side_angstrom": 11.464, "positions_angstrom": {"Bi": [[9.42, 0.71, 1.72], [2.03, 4.05, 7.7], [4.35, 8.04, 4.01]], "Hf": [[9.77, 6.26, 9.57], [6.75, 1.77, 4.74], [1.27, 11.09, 11.04], [10.58, 5.72, 1.84], [0.72, 9.77, 5.3], [1.49, 0.84, 2.35], [0.74, 3.52, 3.91], [6.23, 10.04, 6.58], [0.92, 0.76, 8.07], [2.8, 5.14, 2.05], [8.25, 3.59, 11.25], [4.24, 6.88, 7.67], [7.78, 6.65, 6.85], [4.1, 0.89, 8.72], [4.3, 10.15, 0.27]], "La": [[7.12, 0.41, 10.15], [6.29, 10.44, 2.85], [6.6, 6.65, 1.42], [8.56, 4.51, 4.16], [5.34, 2.36, 1.61], [3.51, 0.62, 5.24], [0.31, 6.52, 6.09], [1.63, 8.74, 2.15], [6.55, 8.31, 9.57], [4.72, 4.6, 4.83], [9.95, 1.01, 5.15], [6.52, 3.69, 7.7], [0.53, 3.57, 11.07], [9.73, 8.8, 0.43], [8.97, 8.38, 4.08], [9.91, 3.25, 7.9], [4.46, 4.67, 10.26], [9.78, 9.77, 8.32], [1.62, 7.17, 10.0]], "O": [[7.51, 8.5, 5.99], [8.64, 7.66, 8.44], [0.19, 10.85, 9.38], [5.13, 8.7, 7.68], [0.52, 2.64, 8.77], [2.33, 4.83, 4.12], [11.28, 1.76, 3.2], [5.24, 1.01, 3.55], [3.49, 3.77, 0.79], [11.17, 5.99, 11.36], [2.46, 2.19, 3.43], [11.24, 5.62, 8.24], [11.16, 8.67, 6.62], [2.33, 6.72, 1.05], [5.68, 0.14, 0.85], [2.35, 0.67, 9.63], [4.16, 4.68, 7.67], [0.58, 1.39, 0.5], [1.74, 10.86, 3.71], [4.82, 9.89, 4.95], [6.46, 3.43, 3.47], [2.18, 4.64, 9.74], [0.84, 4.34, 1.87], [4.89, 10.86, 9.86], [2.72, 1.91, 7.37], [1.46, 8.13, 4.53], [7.83, 1.81, 0.59], [6.46, 4.4, 0.18], [6.44, 8.08, 3.32], [10.46, 10.29, 4.5], [1.62, 11.09, 6.53], [5.86, 8.74, 0.28], [10.88, 5.06, 3.81], [10.81, 8.09, 9.86], [7.37, 10.36, 8.22], [7.93, 2.55, 9.39], [8.55, 5.11, 8.05], [4.11, 6.9, 9.78], [9.34, 6.48, 5.54], [0.18, 10.31, 1.14], [4.06, 9.49, 2.17], [8.32, 6.85, 11.05], [2.42, 9.37, 11.11], [8.57, 10.16, 2.19], [10.46, 0.72, 7.39], [7.26, 11.31, 5.23], [8.63, 6.39, 2.6], [5.13, 2.38, 9.44], [11.39, 3.11, 5.69], [6.2, 6.22, 8.24], [9.4, 4.09, 1.38], [4.67, 5.64, 2.64], [4.91, 0.11, 7.09], [8.8, 10.36, 10.54], [9.85, 4.15, 10.15], [6.91, 5.16, 5.71], [5.32, 2.55, 5.91], [2.22, 6.92, 7.64], [10.91, 7.69, 2.28], [8.39, 1.5, 3.38], [8.22, 2.64, 5.98], [4.63, 6.73, 5.7], [2.85, 0.17, 0.97]]}}, "density": {"method": "The volume that VASP's r²SCAN+rVV10 gave after the learned potential's quench.", "known_error": "It was 4% from the measured density (root mean square) in 45 oxide glasses and dense films.", "g_per_cm3": 7.66}, "thermal_conductivity": {"method": "Calculated by the harmonic theory of Allen and Feldman, in r²SCAN+rVV10 without spin, by our plane-wave PAW DFT code. That relaxed the cell's atoms again at its volume, to 0.003 eV/Å, and found its force constants by perturbation theory, at 500 eV and Γ. They were interpolated to 4×4×4 wavevectors, with the long-ranged forces of the Born charges. A mode's diffusivity sums its couplings to the others by the heat flux, and we gave that sum's delta function a Gaussian's standard deviation of 0.9 meV, which is four spacings of the lower half of the modes. The modes have Bose–Einstein statistics, and the structure is frozen at every temperature. Anharmonicity, the long free paths of sound waves, any electrons' heat and a film's interfaces are left out.", "known_error": "It usually reads low, and it failed its check on films. For about 55 bulk oxide glasses at room temperature, it gave a median 0.8 of the measured value, and 0.65 to 1.1 for eight in ten. About a quarter of those were measured as diffusivities, which we multiplied by our own heat capacities. For 19 oxide and nitride films the median was 0.8 too, but that range was 0.5 to 1.6, and it predicted the changes between one laboratory's films no better than assuming none. In–Zn and In–Ga–Zn oxides read 0.45 to 0.75, and no oxide of Hf or Zr could be checked. Other temperatures are nearly unchecked, and the cold values can be much lower still, as Si₃N₄'s was at 100 K.", "at_300_k_w_per_m_k": 0.73, "along_x_y_and_z_at_300_k_w_per_m_k": [0.747, 0.705, 0.737], "by_temperature_w_per_m_k": {"100 K": 0.402, "150 K": 0.535, "200 K": 0.626, "250 K": 0.688, "300 K": 0.73, "400 K": 0.779, "500 K": 0.806, "600 K": 0.821}}, "dielectric_response": {"method": "Perturbation theory in r²SCAN+rVV10 by our DFT code, on a shifted 2×2×2 mesh, with the ions' part from the harmonic modes at Γ. One soft mode can dominate that part in a cell.", "known_error": "These weren't themselves checked against measurements. In 356 oxide cells both constants were a median 2% above those of a method in VASP, whose static constant erred by about 25% against measured oxides. That one was 1.6 to 1.8 times too high for five of nine films with much La or Zr, and only 0.4 to 0.6 of the four highest measured constants, those of Nb₂O₅, SrTa₂O₆, LaLuO₃ and a bismuth borate.", "electronic_dielectric_constant": 4.38, "static_dielectric_constant": 23.7, "mean_born_charges_e": {"Bi": 4.07, "Hf": 4.81, "La": 4.19, "O": -2.6}}, "run_times": ["r²SCAN+rVV10 relaxation, perturbation theory with a field and Allen–Feldman sums in our DFT code (100 atoms): 997 s on 16 vCPUs (AMD EPYC)."]}